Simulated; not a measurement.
{"material": "amorphous Ge₂₉Te₇₁", "nominal_atomic_percent": {"Ge": 29.0, "Te": 71.0}, "how_its_cells_were_made": "A learned potential (a NEP) cooled 6 melts of about 100 atoms (starting temperature 1200 K) at 0.7 K/ps, under 0.3 GPa, and another, PET-MAD, annealed them. VASP, in r²SCAN+rVV10 without spin, then relaxed each glass's atoms and volume at 0 K. The melts were cooled under a load, which was chosen to bring six trial glasses near their measured densities. So fast a quench leaves more disorder than a real glass has, and the composition may really crystallise or unmix.", "cell": "Number 5 of 6. One cell's values scatter about the glass's.", "atoms_in_the_cell": {"Ge": 29, "Te": 71}, "structure": {"method": "A learned potential's quench, last relaxed in r²SCAN+rVV10 by our DFT code.", "cubic_cell_side_angstrom": 15.194, "positions_angstrom": {"Ge": [[0.01, 4.27, 7.52], [1.27, 0.75, 7.32], [9.75, 2.79, 4.43], [6.45, 1.69, 14.44], [12.6, 9.3, 3.99], [9.05, 1.98, 11.14], [7.64, 4.25, 1.66], [3.1, 11.71, 7.42], [2.11, 6.97, 6.22], [11.13, 14.29, 4.33], [8.53, 7.08, 5.42], [13.4, 7.69, 7.3], [10.28, 1.28, 7.97], [5.07, 5.71, 3.94], [10.7, 11.95, 1.57], [14.88, 5.42, 11.79], [2.65, 0.74, 2.52], [14.07, 11.43, 11.81], [4.39, 2.82, 11.54], [11.52, 5.0, 14.16], [8.8, 6.64, 12.44], [6.29, 2.45, 2.79], [2.23, 4.03, 8.52], [9.57, 10.84, 5.02], [0.1, 3.41, 14.77], [10.61, 12.89, 13.03], [3.94, 12.51, 3.49], [15.13, 7.26, 14.85], [9.58, 8.8, 8.93]], "Te": [[12.47, 11.3, 13.93], [9.46, 7.06, 14.88], [11.47, 1.35, 3.06], [7.38, 10.86, 11.47], [0.73, 12.36, 8.37], [9.79, 14.81, 0.72], [7.2, 9.65, 5.64], [10.2, 12.42, 10.49], [3.92, 3.45, 3.16], [3.59, 7.84, 4.26], [4.48, 11.61, 14.98], [5.84, 11.25, 2.18], [1.56, 9.34, 14.83], [10.84, 3.48, 6.66], [13.39, 5.61, 8.86], [3.99, 9.9, 9.2], [7.54, 1.53, 4.88], [1.58, 5.43, 13.93], [1.0, 12.72, 12.63], [8.92, 13.09, 3.42], [12.91, 13.08, 10.06], [2.46, 10.96, 5.01], [1.74, 1.28, 15.05], [5.05, 13.45, 7.51], [10.42, 4.8, 11.57], [6.56, 5.36, 6.0], [9.83, 8.91, 11.58], [10.25, 9.38, 2.8], [9.31, 6.45, 8.01], [0.26, 1.24, 3.66], [0.44, 8.93, 6.74], [0.6, 14.3, 5.42], [11.21, 14.23, 6.93], [6.26, 6.52, 11.68], [15.02, 9.15, 10.82], [5.98, 0.29, 1.36], [2.21, 13.3, 1.74], [3.94, 7.7, 0.5], [8.58, 12.47, 14.65], [3.4, 6.32, 8.42], [6.48, 6.63, 1.86], [7.85, 1.12, 8.79], [1.85, 3.14, 10.92], [13.07, 12.81, 3.33], [14.49, 0.02, 0.43], [11.63, 1.53, 10.17], [13.07, 7.11, 13.22], [10.84, 0.32, 13.38], [7.68, 10.51, 8.32], [4.39, 3.27, 14.12], [14.36, 14.77, 12.89], [14.16, 1.98, 7.32], [4.98, 12.17, 10.54], [4.63, 14.57, 4.91], [14.62, 9.79, 2.45], [5.5, 9.2, 13.89], [12.78, 11.27, 5.76], [1.41, 14.69, 9.63], [8.37, 3.47, 14.5], [0.77, 5.03, 5.18], [13.63, 3.15, 12.76], [4.43, 0.23, 11.28], [3.41, 2.25, 7.07], [12.32, 6.95, 5.08], [12.14, 9.67, 8.47], [13.92, 4.01, 1.64], [9.8, 4.9, 2.93], [2.32, 9.41, 11.92], [6.34, 4.12, 10.3], [6.93, 0.06, 12.46], [14.72, 6.81, 2.17]]}}, "density": {"method": "The volume that VASP's r²SCAN+rVV10 gave after the learned potential's quench.", "known_error": "It was about 4% under the measured density in 32 chalcogenide glasses and films.", "g_per_cm3": 5.29}, "thermal_conductivity": {"method": "Calculated by the harmonic theory of Allen and Feldman, in r²SCAN+rVV10 without spin, by our plane-wave PAW DFT code. That relaxed the cell's atoms again at its volume, to 0.003 eV/Å, and found its force constants by perturbation theory, at 300 eV and Γ. They were interpolated to 4×4×4 wavevectors. The long-ranged forces of the Born charges are left out in this cell, where the filled and empty levels at that k-point, which may be a defect's, lie within 0.5 eV, and the levels there are smeared by 0.05 eV. A mode's diffusivity sums its couplings to the others by the heat flux, and we gave that sum's delta function a Gaussian's standard deviation of 0.28 meV, which is four spacings of the lower half of the modes. The modes have Bose–Einstein statistics, and the structure is frozen at every temperature. Anharmonicity, the long free paths of sound waves, any electrons' heat and a film's interfaces are left out.", "known_error": "It usually reads low, and it failed its check on changes. For about 35 chalcogenide glasses and films at room temperature, it gave a median of about 0.75 of the measured value, and 0.6 to 1.15 for eight in ten. Most bulk selenides read about 0.7, as did Ge₂Sb₂Te₅, the best-measured film, while one laboratory's films and two Te-rich glasses mostly read high. It followed the changes among bulk Ge–Ga–Se glasses, but among like tellurides it did worse than assuming none. Other temperatures are unchecked, and many such glasses soften or crystallise below 600 K.", "at_300_k_w_per_m_k": 0.125, "along_x_y_and_z_at_300_k_w_per_m_k": [0.107, 0.131, 0.138], "by_temperature_w_per_m_k": {"100 K": 0.118, "150 K": 0.122, "200 K": 0.124, "250 K": 0.125, "300 K": 0.125, "400 K": 0.126, "500 K": 0.126, "600 K": 0.126}}, "run_times": ["r²SCAN+rVV10 relaxation, perturbation theory and Allen–Feldman sums in our DFT code (100 atoms): 3,196 s on 16 vCPUs (AMD EPYC)."]}